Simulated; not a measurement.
{"formula": "ScRhPtAu", "space_group": "Pmmm", "property": "orbital make-up of the electronic states", "method": {"name": "r²SCAN, with Löwdin's projections of the states", "program": "our DFT code", "known_error": "In our tests on 61 crystals, our DFT code and VASP agreed within 0.05 eV on a centre and 1 point on a share nine times in ten, but another choice of orbitals often changes a share by 10 to 60% of itself, and typically moves a centre by 0.1 eV, or by 0.3 for an early metal's d and 0.7 for a metal's p."}, "notes": ["Our DFT code projects the states on free atoms' orbitals, made orthogonal by Löwdin's method, and our own script averages over energy, so counts and shares are approximate.", "A shell's centre is the mean energy of the middle 80% of its filled states, over all its element's atoms, and its marks are the means around their 10% and 90% points. Its count includes its share of the bonds, so a formally empty shell has one too.", "Energies are from the Fermi level, and states are counted down to −12 eV, or −17 for Sc 3d. A shell may have gaps between its marks, so its centre is a mean and needn't be a level. Weight in a distant band can pull a mark far out, and the centre too.", "Densities of states are of both spins, and are converged to about 5%, except beside narrow peaks and in dips. Those at the Fermi level are averaged over about 0.1 eV, so beside a steep edge they take in its tail.", "The rest of the states lies in shells that aren't named, such as most elements' outer s, or in no orbital, as between the atoms. Most metals' empty p shells aren't projected on, so their neighbours' counts and shares take in part of that weight.", "The d shell of Sc is wide enough to take in part of the neighbours' states, so its weight in the filled states and at the Fermi level can be too high.", "These states are calculated without spin–orbit coupling, which would split Au 5d and Pt 5d."], "structure": {"cell": {"a": 3.891, "b": 4.034, "c": 4.069}, "sites": [["Sc", "1a", 0, 0, 0], ["Rh", "1f", 0.5, 0.5, 0], ["Pt", "1d", 0.5, 0, 0.5], ["Au", "1g", 0, 0.5, 0.5]], "relaxed_in": "r²SCAN", "starting_structure": "a calculated one from the Alexandria database"}, "values": {"filled_shells": {"Sc 3d": {"electrons_per_atom": 1.8, "centre_eV": -2.75, "lower_mark_eV": -5.7, "upper_mark_eV": -0.5}, "Rh 4d": {"electrons_per_atom": 8.4, "centre_eV": -1.92, "lower_mark_eV": -4.7, "upper_mark_eV": -0.5}, "Pt 5d": {"electrons_per_atom": 9.0, "centre_eV": -3.1, "lower_mark_eV": -5.4, "upper_mark_eV": -1.0}, "Au 5d": {"electrons_per_atom": 9.6, "centre_eV": -4.9, "lower_mark_eV": -6.0, "upper_mark_eV": -2.2}}, "states_at_the_fermi_level_per_eV_per_atom": 0.75, "mean_states_per_eV_per_atom_in_ranges_from_the_fermi_level": {"−1.5 to 0 eV": 1.09, "−0.3 to 0 eV": 0.96, "0 to 0.3 eV": 0.49, "0 to 1.5 eV": 0.19}, "shares_at_the_fermi_level_percent": {"Rh 4d": 44, "Pt 5d": 18, "Sc 3d": 11, "Au 5d": 10, "the rest": 17}, "states_at_the_fermi_level_per_eV_per_atom_of_its_element": {"Sc 3d": 0.35, "Rh 4d": 1.32, "Pt 5d": 0.55, "Au 5d": 0.29}}, "ground_state": {"method": "r²SCAN", "program": "our DFT code", "energy_above_hull_meV_per_atom": 12, "magnetic_order": "none"}, "notes_on_the_results": {"notes": ["Within 1.5 eV of the Fermi level the density of states, per eV and atom and averaged over about 0.1 eV, is highest (1.43) at −1.25 eV. Within 1.5 eV of the Fermi level it is lowest (0.052) at +1.00 eV."]}, "run_times": {"this_property": ["Our DFT code, r²SCAN single point with density of states (4 atoms, 9×9×9 k-mesh, 4,352-point k-mesh for the density of states): 32 s on 4 vCPUs (AMD EPYC)."]}}